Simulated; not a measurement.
{"formula": "Ca2RuH6", "space_group": "Fm-3m", "property": "Seebeck coefficient against doping and temperature", "of": {"carriers": "holes"}, "method": {"name": "Boltzmann equation at a constant relaxation time, on r²SCAN's bands with spin–orbit coupling", "program": "The DFT code and BoltzTraP2 26.3.1", "known_error": "In our only tests with gaps over 1 eV in r²SCAN, on three oxides and TiCoSb, whose gaps reach 2.2 eV, it fell short of all 14 measured coefficients, typically by a third."}, "notes": ["BoltzTraP2 interpolated the bands from 69 k-points that symmetry leaves distinct, and misses further points near the edges by about 1 meV.", "Each mass is that of one parabolic band with as many holes and the same conductivity or Seebeck coefficient.", "While one sign of carrier conducts, the coefficient depends on how the relaxation time changes with energy, and not on its length. The second set of values has scattering in proportion to the density of states, which in doped crystals missed measurements by more, nearly always falling short, and sometimes had the wrong sign.", "Doping only moves the Fermi level in the static crystal's bands, which is crude at 10²¹ per cm³. Phonon drag and polarons are left out, and whether the crystal can be so doped or so heated isn't calculated.", "The remaining notes are on the crystal's structure and ground state.", "The gap in r²SCAN is typically 20 to 30% too narrow, by our tests."], "caution": "Some of these results are doubtful; see the notes after them.", "structure": {"cell": {"a": 7.186}, "sites": [["Ca", "8c", 0.25, 0.25, 0.25], ["Ru", "4a", 0, 0, 0], ["H", "24e", 0.237, 0, 0]], "relaxed_in": "r²SCAN", "starting_structure": "a calculated one from the Materials Project"}, "values": {"net_doping_per_cm3": [1e+18, 1e+19, 1e+20, 1e+21], "seebeck_coefficient_microvolt_per_K": {"300 K": [847, 649, 450, 250], "600 K": [902, 704, 505, 307], "900 K": [958, 760, 562, 365]}, "seebeck_coefficient_with_scattering_by_density_of_states_microvolt_per_K": {"300 K": [834, 636, 438, 239], "600 K": [916, 720, 522, 326], "900 K": [1028, 829, 631, 436]}, "conductivity_over_relaxation_time_1e18_per_ohm_m_s": {"300 K": [0.0013, 0.013, 0.13, 1.2], "600 K": [0.00077, 0.0077, 0.077, 0.75], "900 K": [0.00063, 0.0063, 0.063, 0.62]}, "fermi_level_below_the_valence_band_top_eV": {"300 K": [-0.21, -0.15, -0.09, -0.03], "600 K": [-0.47, -0.35, -0.23, -0.11], "900 K": [-0.73, -0.56, -0.38, -0.2]}, "conductivity_mass_in_electron_masses": {"300 K": [22, 22, 22, 23], "600 K": [36, 36, 37, 38], "900 K": [45, 45, 45, 45]}, "seebeck_mass_in_electron_masses": {"300 K": [16, 16, 15, 15], "600 K": [12, 12, 12, 12], "900 K": [12, 12, 12, 12]}, "highest_power_factor_over_relaxation_time_1e10_W_per_m_K2_s": {"300 K": 7.6, "600 K": 7.0, "900 K": 8.3}, "doping_at_that_power_factor_per_cm3": {"300 K": 1e+21, "600 K": 1e+21, "900 K": 1e+21}, "seebeck_coefficient_at_that_power_factor_microvolt_per_K": {"300 K": 250, "600 K": 307, "900 K": 365}, "gap_of_these_bands_eV": 2.78}, "ground_state": {"method": "r²SCAN", "program": "dft", "energy_above_hull_meV_per_atom": 0, "magnetic_order": "none"}, "notes_on_the_results": {"notes": ["The holes are so heavy that they may hop rather than move in bands, which the calculation assumes.", "The bands have a gap of 2.78 eV, against a gap of 2.83 eV without spin–orbit coupling.", "Within 0.3 eV of their top, the valence bands have maxima at X (3 valleys), at X (3 valleys, 0.12 eV lower), at Γ (one valley, 0.24 eV lower) and at W (one valley, 0.25 eV lower). Valleys with a barrier of under 15 meV between them count as one.", "The highest power factor is sought among the dopings of 10¹⁷ to 10²¹ per cm³ that give the coefficient the carriers' own sign, and leave the Fermi level within 0.5 eV of the gap. At 300, 600 and 900 K it is still rising at one of those limits."]}, "run_times": {"this_property": ["r²SCAN+SOC single point with band energies, 2 runs (9 atoms, 5×5×5 k-mesh): 8 s (bands at 18 k-points) and 14 s (bands at 22 k-points) on 4 vCPUs.", "r²SCAN+SOC single point with band energies (9 atoms, 5×5×5 k-mesh, bands at 53 k-points): 6 s on 16 vCPUs (AMD EPYC).", "BoltzTraP2, band interpolation and Boltzmann transport (9 atoms, 4 bands, 69 irreducible k-points): 5 s on 4 vCPUs (AMD EPYC).", "BoltzTraP2, band interpolation and search for valleys (9 atoms, 4 bands, 69 irreducible k-points): 3 s on 4 vCPUs (AMD EPYC).", "Together these used 3.6 vCPU-minutes."]}}